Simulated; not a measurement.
{"formula": "Li2Ni3AsO8", "space_group": "R-3", "property": "refractive index and optical absorption", "method": {"name": "r²SCAN+U by independent particles, moved to HSE06's gap, without excitons, local fields, phonons or spin–orbit coupling", "program": "dft", "known_error": "We have no test on magnets, and in our tests on 54 other crystals with direct gaps over 1.2 eV, it missed the refractive index measured below the gap by 3% on average."}, "notes": ["The onsets share the error of HSE06's gap. In our tests on 44 magnetic insulators of 3d metals, HSE06 missed the measured gap, mostly an edge of absorption, by 0.7 eV on average, and was usually too wide.", "Coordinates of k are in the reciprocal axes of the conventional cell.", "The remaining notes are on the crystal's structure and ground state.", "In our tests on oxides, the gap in r²SCAN with a U missed measured ones by 0.5 eV on average, and was about as often too wide as too narrow.", "r²SCAN+U can choose the wrong magnetic order, or give one to a crystal that really has none."], "caution": "Some of these results are doubtful; see the notes after them.", "structure": {"cell": {"a": 5.736, "c": 14.099}, "sites": [["Li", "6c", 0, 0, 0.368], ["Ni", "9d", 0.5, 0, 0.5], ["As", "3a", 0, 0, 0], ["O", "6c", 0, 0, 0.23], ["O", "18f", 0.0385, 0.492, 0.7454]], "relaxed_in": "r²SCAN+U (U = 2.4 eV on Ni)", "starting_structure": "a calculated one, made by putting other elements into a structure from the Materials Project or the Crystallography Open Database and relaxing it with the learned potential PET-OMat"}, "values": {"refractive_index_at_long_wavelengths": 2.29, "electronic_permittivity": 5.24, "refractive_index_at_589_nm": 2.51, "refractive_index_at_589_nm_by_polarisation": {"across c": 2.46, "along c": 2.61}, "birefringence_at_long_wavelengths": 0.069, "birefringence_at_589_nm": 0.15, "abbe_number": null, "onset_of_direct_absorption_at_1_per_μm_eV": 2.6, "onset_above_band_gap_eV": 0.26, "onset_of_direct_absorption_at_10_per_μm_eV": 2.67, "direct_absorption_at_589_nm_per_μm": 0, "efficiency_of_an_ideal_solar_cell_0.5_μm_thick_by_direct_absorption_percent": 9.4}, "ground_state": {"method": "r²SCAN+U", "program": "dft", "energy_above_hull_meV_per_atom": 23, "magnetic_order": "ferromagnetic", "kind_of_order_is_decided_in_this_method": false}, "notes_on_the_results": {"notes": ["Every transition is moved up by 1.57 eV, which makes the least direct gap 2.60 eV, as in HSE06. The band gap in HSE06 is 2.34 eV, and without phonons nothing is absorbed between the two.", "The transition across r²SCAN+U's least direct gap, at a point near k = (0.4, −0.33, 0.03), is weak: its Kane energy 2|p|²/m is 0.05 eV, as a mean over polarisations (0.01 across c and 0.14 along c). The first transition at that point whose mean Kane energy is 1 eV or more lies 3.00 eV higher. But absorption is strong just above that gap, so the transition across the least direct gap doesn't describe the edge.", "The polarisations' onsets lie close together: their spread, from where one reaches 1 per μm to where all do, is 0.01 eV.", "Up to 10 eV, the mean ε₂, smoothed by 0.1 eV, has 5 peaks, of which the lowest in energy and the most prominent are 4.5 at 3.1 eV, 5.5 at 4.2 eV, 6.1 at 5.8 eV and 3.5 at 7.3 eV.", "The mean index rises by 0.4258 from 656 to 486 nm, for an Abbe number of 3.6, which doesn't count, since the crystal absorbs at or near those wavelengths.", "Sunlight (AM1.5G) offers 8.3 mA/cm² above the band gap of 2.34 eV, of which a film 500 nm thick on a mirror, with no reflection at its front, absorbs 5.0 by direct transitions. With only the radiative loss of a perfect absorber with that gap, a film's efficiency would be 9.4%. That is as uncertain as the absorption near the edge.", "The shift exceeds the gap that it corrects, so the strength of the absorption near the edge is uncertain. Where that absorption is strong, the index is uncertain too, even at long wavelengths. In a magnet one shift for all transitions is crude, and those within an ion's own shell, which colour many such crystals, are missing.", "The remaining notes are on the crystal's structure and ground state.", "The magnetic order is undecided, since the lowest states are too close to rank with confidence."]}, "run_times": {"this_property": ["HSE06 single point with band energies (14 atoms, 4×4×4 k-mesh, bands at 3 k-points, spin-polarised): 64 s on 16 vCPUs (Intel Xeon).", "r²SCAN+U single point with independent-particle optics (14 atoms, 400 k-points, 112 bands, k·p interpolation between the k-points, spin-polarised): 60 s on 16 vCPUs (Intel Xeon).", "r²SCAN+U single point with independent-particle optics (14 atoms, 400 k-points, 1 k-point for the optics, 33 empty bands, spin-polarised): 37 s on 16 vCPUs (Intel Xeon).", "Together these used 43 vCPU-minutes."]}}